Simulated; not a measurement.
{"formula": "Rb3Ti3O(PO4)3(P2O7)", "space_group": "Pca2_1", "property": "relaxed structure and ground state", "method": {"name": "revPBE+D3", "program": "dft", "in_general": "The crystal is relaxed with density functional theory in a plane-wave PAW code, using revPBE+D3, with spin. That is revPBE, a GGA functional, with the D3(BJ) correction for dispersion forces. DFT starts from a learned potential's guess (PET-MAD or PET-OMat) where that lies near the starting structure, and from the starting structure too where the guess goes far. A few collinear magnetic orders are tried wherever a moment survives, and the relaxation keeps the starting symmetry unless such an order lowers it. All this is at 0 K, for perfectly ordered crystals, without zero-point energy, spin–orbit coupling or a Hubbard U."}, "values": {"volume_Å3_per_atom": 14.05, "density_g_per_cm3": 3.33, "formation_energy_eV_per_atom": -2.451, "band_gap_eV": 2.71, "least_direct_gap_eV": 2.75, "magnetic_order": "none"}, "structure": {"cell": {"a": 18.433, "b": 6.349, "c": 14.892}, "sites": [["Rb", "4a", 0.1472, 0.1476, 0], ["Rb", "4a", 0.1546, 0.1416, 0.5531], ["Rb", "4a", 0.1742, 0.1662, 0.278], ["Ti", "4a", 0.0441, 0.7416, 0.1504], ["Ti", "4a", 0.0527, 0.7426, 0.3873], ["Ti", "4a", 0.1479, 0.7542, 0.7809], ["P", "4a", 0.0037, 0.2478, 0.4174], ["P", "4a", 0.012, 0.7538, 0.6219], ["P", "4a", 0.1025, 0.2587, 0.7764], ["P", "4a", 0.2225, 0.6443, 0.1285], ["P", "4a", 0.228, 0.6476, 0.4375], ["O", "4a", 0.0158, 0.7484, 0.0172], ["O", "4a", 0.03, 0.7496, 0.5213], ["O", "4a", 0.0363, 0.437, 0.148], ["O", "4a", 0.0366, 0.0532, 0.145], ["O", "4a", 0.0522, 0.4383, 0.392], ["O", "4a", 0.0513, 0.0535, 0.3949], ["O", "4a", 0.0531, 0.2585, 0.8603], ["O", "4a", 0.0601, 0.2579, 0.6873], ["O", "4a", 0.0655, 0.7572, 0.8586], ["O", "4a", 0.071, 0.7496, 0.2668], ["O", "4a", 0.0844, 0.7604, 0.6755], ["O", "4a", 0.1473, 0.7481, 0.1123], ["O", "4a", 0.1528, 0.4545, 0.7793], ["O", "4a", 0.1544, 0.0667, 0.7799], ["O", "4a", 0.1572, 0.7585, 0.4084], ["O", "4a", 0.2082, 0.7649, 0.892], ["O", "4a", 0.2222, 0.4079, 0.1321], ["O", "4a", 0.2293, 0.4117, 0.431], ["O", "4a", 0.2304, 0.7268, 0.5423], ["O", "4a", 0.2388, 0.7604, 0.7067]], "relaxed_in": "revPBE+D3", "starting_structure": "a measured one from the Crystallography Open Database", "before_relaxation": {"space_group": "Pca2_1", "cell": {"a": 18.281, "b": 6.293, "c": 14.773}, "sites": [["Rb", "4a", 0.1493, 0.1345, 0], ["Rb", "4a", 0.1544, 0.1315, 0.5541], ["Rb", "4a", 0.1751, 0.1556, 0.2783], ["Ti", "4a", 0.0444, 0.7429, 0.1531], ["Ti", "4a", 0.051, 0.7427, 0.3904], ["Ti", "4a", 0.1474, 0.7527, 0.7808], ["P", "4a", 0.0018, 0.246, 0.4208], ["P", "4a", 0.0098, 0.7555, 0.6241], ["P", "4a", 0.1029, 0.2556, 0.7772], ["P", "4a", 0.2228, 0.645, 0.1281], ["P", "4a", 0.2265, 0.6449, 0.4366], ["O", "4a", 0.0163, 0.7577, 0.0199], ["O", "4a", 0.0284, 0.7577, 0.5237], ["O", "4a", 0.0357, 0.4382, 0.1477], ["O", "4a", 0.0393, 0.0532, 0.1478], ["O", "4a", 0.0494, 0.4421, 0.396], ["O", "4a", 0.0506, 0.0568, 0.396], ["O", "4a", 0.054, 0.2557, 0.8624], ["O", "4a", 0.0594, 0.2524, 0.6902], ["O", "4a", 0.0672, 0.7606, 0.862], ["O", "4a", 0.071, 0.748, 0.269], ["O", "4a", 0.0819, 0.7624, 0.6776], ["O", "4a", 0.1481, 0.7482, 0.1167], ["O", "4a", 0.1518, 0.4552, 0.78], ["O", "4a", 0.1548, 0.0643, 0.7798], ["O", "4a", 0.1546, 0.7575, 0.4126], ["O", "4a", 0.2128, 0.7625, 0.887], ["O", "4a", 0.2221, 0.4075, 0.1323], ["O", "4a", 0.2277, 0.4116, 0.4312], ["O", "4a", 0.2347, 0.7253, 0.5399], ["O", "4a", 0.2357, 0.7586, 0.7039]]}}, "measured": ["The calculation began from the structure of COD 2010096 (Duhlev, Acta Crystallographica Section C, 1994, doi:10.1107/S010827019400079X)."], "notes_on_the_results": {"notes": ["Relaxed Rb₃Ti₃O(PO₄)₃(P₂O₇): space group Pca2_1, 124 atoms in the primitive cell, 14.05 Å³ per atom, 3.33 g/cm³", "Neighbours: Rb1 has 12 O at 2.80 to 3.58 Å [1 more O at 3.82 Å]. Rb2 has 10 O at 2.75 to 3.42 Å [2 more O at 3.59 to 3.67 Å]. Rb3 has 9 O at 2.80 to 3.31 Å [3 more O at 3.63 to 3.68 Å]. Ti1, Ti2 and Ti3 have 6 O at 1.80 to 2.05 Å [TiO₆ octahedron, uneven bonds, angles 85 to 95°]. P1, P2, P3, P4 and P5 have 4 O at 1.50 to 1.64 Å. O1, O3, O5, O11 and O20 have 1 P at 1.53 to 1.56 Å, 1 Ti at 1.93 to 2.05 Å (P–O–Ti 142 to 179°) and 1 Rb at 3.22 to 3.52 Å. O2, O4 and O15 have 1 P at 1.54 to 1.56 Å, 1 Ti at 1.95 to 2.04 Å (P–O–Ti 147 to 179°) and 2 Rb at 3.03 to 3.42 Å. O6 has 1 P at 1.55 Å, 1 Ti at 1.98 Å (P–O–Ti 144°) and 2 Rb at 2.95 and 3.08 Å. O7, O8 and O12 have 1 P at 1.54 to 1.55 Å, 1 Ti at 1.99 to 2.00 Å (P–O–Ti 136 to 143°) and 1 Rb at 2.75 to 3.04 Å. O9 and O13 have 1 P at 1.55 Å and 1 Ti at 1.90 to 1.91 Å (P–O–Ti 141 to 177°). O10 has 2 Ti at 1.80 and 1.83 Å (153° apart) and 1 Rb at 3.26 Å. O14 has 1 P at 1.55 Å, 1 Ti at 1.99 Å (P–O–Ti 138°) and 3 Rb (1 at 3.22, 1 at 3.32 and 1 at 3.41 Å). O16 has 1 P at 1.55 Å, 1 Ti at 1.99 Å (P–O–Ti 140°) and 1 Rb at 3.12 Å. O17 and O18 have 1 P at 1.50 Å and 3 Rb at 2.80 to 3.07 Å. O19 has 2 P at 1.64 Å (132° apart) and 1 Rb at 2.99 Å. The shortest Rb–P distance is 3.50 Å, Ti–Ti 3.53 Å, Rb–Rb 3.74 Å and Rb–Ti 3.86 Å.", "Formation energy: −2.451 eV per atom, from bcc Rb (space group Im-3m), ω-Ti (space group P6/mmm; revPBE+D3 puts this form 19 meV per atom lower than hcp Ti), black P (space group Cmce; measured enthalpies usually start from red P or else from white P, which lies higher) and O₂ molecules.", "Magnetism: no moments survive from a start with parallel spins.", "Band gap (revPBE+D3): 2.71 eV, indirect, from Γ to a point near k = (0, 0.3, 0). At their nearest, the two edges' k-points lie 0.30 Å⁻¹ apart. The least direct gap is 2.75 eV, at Γ. Here k is in the reciprocal axes of the conventional cell."]}, "run_times": {"this_calculation": ["The learned potential PET-MAD, first guess at the structure, which DFT may not use (124 atoms): 45 s on 4 vCPUs (AMD EPYC).", "revPBE+D3 single point, 2 runs (124 atoms): 51 s (6 k-points, spin-polarised) and 86 s (30 k-points) on 16 vCPUs (AMD EPYC).", "revPBE+D3 relaxation (124 atoms, 6 k-points, 9 steps): 73 s on 16 vCPUs (AMD EPYC).", "revPBE+D3 single point with band energies, 3 runs (124 atoms, 6 k-points): from 78 s (bands at 15 k-points) to 92 s (bands at 24 k-points) on 16 vCPUs (AMD EPYC), summing to 4.3 min.", "s-dftd3, D3 dispersion energies at several volumes (124 atoms): 2 s on 4 vCPUs (AMD EPYC).", "Together these used 2.1 vCPU-hours."]}}